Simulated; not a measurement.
{"formula": "Ag2FeSnSe4", "space_group": "Pmn2_1", "property": "electric field gradients and quadrupole couplings", "method": {"name": "r²SCAN+rVV10", "program": "dft", "known_error": "In our tests on 74 crystals, none a known magnet or with a U, 83 quadrupole couplings lay typically 10% from the measured ones, but small ones can be far off, and in four salts with nearly degenerate d orbitals Fe's Mössbauer splittings were mostly 1.6 to 3 times too large."}, "notes": ["The gradients are for atoms at rest. Vzz is the tensor's principal value of largest size. A site's number counts its element's sites in the structure's order.", "Spin–orbit coupling is left out, which can move the gradients at and beside Sn. In our tests it moved some heavy elements' by next to nothing, and Bi's in Bi₂Se₃ by over half.", "The gradients are those of the magnetic state, whose order, uneven filling of the orbitals or slight distortion can give a site a gradient or an asymmetry that the structure's symmetry forbids. Where it makes a site's atoms differ, the largest is given.", "The remaining notes are on the crystal's structure and ground state.", "r²SCAN+rVV10 can choose the wrong magnetic order, or give one to a crystal that really has none."], "caution": "The crystal's structure or ground state is in some doubt; see the notes after the results.", "values": {"sites": {"Ag": {"Vzz_1e21_V_per_m2": -3.8, "asymmetry": 0.17, "Vzz_axis": "at 29° to its shortest bond (to Se)"}, "Fe": {"Vzz_1e21_V_per_m2": -12.3, "asymmetry": 0.3}, "Sn": {"Vzz_1e21_V_per_m2": 1.81, "asymmetry": 0.45}, "Se1": {"Vzz_1e21_V_per_m2": 25.7, "asymmetry": 0.25}, "Se2": {"Vzz_1e21_V_per_m2": 26.9, "asymmetry": 0.19}, "Se3": {"Vzz_1e21_V_per_m2": 23.8, "asymmetry": 0.03}}}, "structure": {"cell": {"a": 8.157, "b": 7.322, "c": 6.925}, "sites": [["Ag", "4b", 0.2475, 0.1789, 0], ["Fe", "2a", 0, 0.3353, 0.4763], ["Sn", "2a", 0, 0.6601, 0.9833], ["Se", "2a", 0, 0.3426, 0.8276], ["Se", "2a", 0, 0.6421, 0.3548], ["Se", "4b", 0.2411, 0.1638, 0.3758]], "relaxed_in": "r²SCAN+rVV10", "starting_structure": "a calculated one from the Materials Cloud three-dimensional crystals database, as copied in the data set Massive Atomic Diversity"}, "ground_state": {"method": "r²SCAN+rVV10", "program": "dft", "energy_above_hull_meV_per_atom": 46, "magnetic_order": "antiferromagnetic"}, "notes_on_the_results": {"notes": ["By Löwdin's projections, Ag's d orbitals hold 9.89 electrons, and dxy + dx²−y² − (dxz + dyz)/2 − dz² is 0.00, with z along the axis of Vzz. These counts move charge from anions to cations, so they compare only between sites with like neighbours, and to about 0.03 electron. A positive imbalance makes Vzz more positive, but uneven p orbitals, which aren't counted, often outweigh it.", "The remaining notes are on the crystal's structure and ground state.", "Calculated moments can open a gap as narrow as this crystal's in one that is really a metal, as r²SCAN's do in TaSe₂, though a real gap may also be wider."]}, "run_times": {"this_property": ["r²SCAN+rVV10 single point with electric field gradients (32 atoms, 48 k-points, spin-polarised): 1.7 min on 16 vCPUs (AMD EPYC).", "r²SCAN+rVV10 single point (32 atoms, 48 k-points, spin-polarised): 2.3 min on 16 vCPUs (AMD EPYC).", "Together these used 63 vCPU-minutes."]}}